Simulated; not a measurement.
{"formula": "Zr3Pd2PtZn3", "space_group": "P-62m", "property": "relaxed structure and formation energy", "method": {"name": "r²SCAN", "program": "dft", "known_error": "On alloys and other crystals with few anions or none in our tests, it missed measured formation enthalpies by 0.05 eV per atom and volumes by 1.5% on average. Its competing phases and elements may have used any of our builds. Put on one zero, their energies agreed within 0.13 meV per atom in nine of ten, but about one magnetic run in fifty ended in another state."}, "notes": ["A learned potential took the relaxation's first steps, and DFT finished it. No distortion of lower symmetry was looked for, except any that an order of spins or orbitals brings, so the crystal may be unstable against one.", "The values with spin–orbit coupling rest on a further run, with no atom moved. All the others leave it out.", "The hull is built from a list of measured and predicted phases of these elements, in the same method. Most of those were relaxed by a learned potential and then loosely by DFT, which in a few left the potential's cell as it was.", "In our tests the cohesive energies of 22 transition metals missed by 0.4 eV per atom on average, and a compound carries its elements' errors in proportion.", "The states at the Fermi level are averaged over about 0.1 eV.", "Our list of phases has no other structure of this formula, so none was compared."], "values": {"formation_energy_eV_per_atom": -0.677, "energy_above_hull_meV_per_atom": 35, "cohesive_energy_eV_per_atom": 4.61, "band_gap_eV": 0.0, "states_at_fermi_level_per_eV_per_atom": 0.57, "unenhanced_sommerfeld_coefficient_mJ_per_K2_per_mol_of_atoms": 1.34, "density_g_per_cm3": 9.35, "volume_Å3_per_atom": 17.31, "magnetic_order": "none", "formation_energy_with_spin_orbit_eV_per_atom": -0.674, "band_gap_with_spin_orbit_eV": 0.0, "states_at_fermi_level_with_spin_orbit_per_eV_per_atom": 0.57, "dimensions_of_bonding": 3, "is_polar": false, "nearest_neighbours_Å": {"Pt–Zn": 2.6, "Pd–Zn": 2.65, "Zr–Pd": 2.82}, "neighbours": {"Zr": "4 Pd at 2.82 Å, 1 Pt at 2.82 Å, 6 Zn (2 at 2.98 and 4 at 3.05 Å) and 2 Zr at 3.51 Å", "Pd": "3 Zn at 2.65 Å and 6 Zr at 2.82 Å", "Pt": "6 Zn at 2.60 Å and 3 Zr at 2.82 Å", "Zn": "2 Pt at 2.60 Å, 2 Pd at 2.65 Å and 6 Zr (2 at 2.98 and 4 at 3.05 Å)"}, "shortest_distances_of_other_pairs_Å": {"Zn–Zn": 3.33, "Pd–Pd": 3.51, "Pt–Pt": 3.51}, "lowest_mixture_of_other_formulas": [{"formula": "ZrPdZn", "space_group": "P-62m", "share_of_atoms": 0.5, "formation_energy_eV_per_atom": -0.6, "structure_is_from": "our own calculations"}, {"formula": "Zr3PdPt2Zn3", "space_group": "P-62m", "share_of_atoms": 0.5, "formation_energy_eV_per_atom": -0.824, "structure_is_from": "OQMD"}], "energy_above_that_mixture_meV_per_atom": 35}, "structure": {"cell": {"a": 7.155, "c": 3.514}, "sites": [["Zr", "3f", 0.3944, 0, 0], ["Pd", "2d", "1/3", "2/3", 0.5], ["Pt", "1a", 0, 0, 0], ["Zn", "3g", 0.7314, 0, 0.5]], "relaxed_in": "r²SCAN", "before_relaxation": {"source": "a calculated one from the Open Quantum Materials Database", "space_group": "P-62m", "cell": {"a": 7.237, "c": 3.503}, "sites": [["Zr", "3f", 0.3916, 0, 0], ["Pd", "2d", "1/3", "2/3", 0.5], ["Pt", "1a", 0, 0, 0], ["Zn", "3g", 0.7284, 0, 0.5]]}}, "notes_on_the_results": {"notes": ["The formation energy is relative to ω-Zr (lower in r²SCAN than its usual form), fcc Pd (ferromagnetic in r²SCAN, unlike the real metal; the moments lower that metal by about 10 meV per Pd atom), fcc Pt and hcp Zn.", "No lower state came from starting with parallel or opposed spins."]}, "run_times": {"relaxation_and_ground_state": ["The learned potential PET-MAD, first guess at the structure, which DFT may not use (9 atoms): 12 s on 4 vCPUs (AMD EPYC).", "r²SCAN single point, 9 runs: from 9 s (9 atoms, 250 k-points, light settings) to 36 s (18 atoms, 5×5×5 k-mesh, spin-polarised, light settings) on 4 vCPUs (AMD EPYC), summing to 3.0 min.", "r²SCAN single point, 3 runs (18 atoms, 180 k-points, spin-polarised, light settings): 21 to 35 s each on 16 vCPUs (AMD EPYC), summing to 85 s.", "r²SCAN relaxation (9 atoms, 275 k-points, 6 steps): 25 s on 4 vCPUs (AMD EPYC).", "r²SCAN single point with band energies (9 atoms, 396 k-points, bands at 140 k-points): 13 s on 16 vCPUs (AMD EPYC).", "r²SCAN single point with density of states (9 atoms, 128 k-points, 1,024-point k-mesh for the density of states): 23 s on 4 vCPUs (AMD EPYC).", "r²SCAN+SOC single point with density of states (9 atoms, 128 k-points, 1,024-point k-mesh for the density of states): 20 s on 16 vCPUs (AMD EPYC).", "Together these used 47 vCPU-minutes."]}}